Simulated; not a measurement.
{"formula": "BaAl2Te4", "space_group": "P4/nbm", "property": "point defect", "of": {"defect": "Al vacancy", "site": ["Al", "2d", 0.75, 0.25, 0.5]}, "method": {"name": "r²SCAN+rVV10 supercell at one k-point, searched from several starting structures in PBEsol, corrected for its size, and set against HSE06's band edges", "program": "VASP 6.6.1, with our DFT code for the band edges and the permittivity, and pydefect 0.10.1 for the correction", "known_error": "This sort of defect wasn't checked systematically, but donors' levels deeper than 0.1 eV were 0.4 eV from measured ones on average, and anion vacancies' 0.6 eV, and localised holes were up to 0.8 eV too deep; formation energies were 0.5 eV off for Schottky and Frenkel pairs, nearly all in halides, and a like calculation of neutral oxygen vacancies was 0.8 eV off."}, "notes": ["Charges from +1 to −3 were calculated, in a supercell of 56 atoms whose images lie 13.4 Å apart. There, at one mean-value k-point, away from Γ, VASP relaxed 31 defect structures with PBEsol, and then, with r²SCAN+rVV10, the best at each charge that the defect held. A relaxation stops, often at its first step in the second functional, once it is predicted to gain under 4 meV more in the first or 8 meV in the second, and that gain is counted. One that runs out of steps may have up to 50 meV left. The size correction (after Kumagai and Oba) uses a static permittivity of 8.7 to 10.6 by axis. Of two sites it is on the one that is lowest at a charge of −3, by 0.26 eV in PBEsol. Its other charges were started only there, and on another site its levels may differ.", "The remaining notes are on the crystal's structure and ground state.", "The gap in r²SCAN+rVV10 is typically 20 to 30% too narrow, by our tests.", "With spin–orbit coupling a gap in r²SCAN+rVV10 is usually too narrow, so it needn't be nearer the real one than the gap without."], "caution": "Some of these results are doubtful; see the notes after them.", "structure": {"origin_choice": 2, "cell": {"a": 8.551, "c": 6.709}, "sites": [["Ba", "2a", 0.25, 0.25, 0], ["Al", "2c", 0.75, 0.25, 0], ["Al", "2d", 0.75, 0.25, 0.5], ["Te", "8m", 0.0821, 0.9179, 0.2513]], "relaxed_in": "r²SCAN+rVV10", "starting_structure": "a measured one from the Crystallography Open Database"}, "values": {"host_band_gap_eV": 2.25, "stable_charges": [1, 0, -1, -2, -3], "transition_levels": [{"charges": "+1/0", "above_valence_band_eV": 0.8, "below_conduction_band_eV": 1.45}, {"charges": "0/-1", "above_valence_band_eV": 1.11, "below_conduction_band_eV": 1.14}, {"charges": "-1/-2", "above_valence_band_eV": null, "below_conduction_band_eV": null}, {"charges": "-2/-3", "above_valence_band_eV": 1.92, "below_conduction_band_eV": 0.33, "kind": "hole localised at the defect"}], "formation_energy_with_fermi_level_at_valence_band_top_eV": {"+1": 1.28, "0": 2.08, "-1": 3.19, "-2": 4.4, "-3": 6.32}, "formation_energy_with_fermi_level_in_mid_gap_eV": 2.06, "growth_for_these_energies": {"favours_the_defect": "most", "chemical_potentials_from_elements_at_0_K_eV": {"Al": -1.55}, "in_equilibrium_with": ["elemental Te", "solid BaTe₃ from the Materials Project"]}, "opposite_growth": {"chemical_potentials_from_elements_at_0_K_eV": {"Al": 0.0}, "in_equilibrium_with": ["elemental Al"], "adds_to_formation_energy_eV": 1.55}, "unpaired_electrons": {"+1": 0, "0": 1, "-1": null, "-2": 1, "-3": 0}, "capture_of_a_carrier": {"charge_before": 0, "captures": "electron", "zero_phonon_line_eV": 1.14, "relaxation_energy_eV": 1.27, "mean_phonon_energy_meV": null, "huang_rhys_factor": null, "classical_barrier_to_nonradiative_capture_eV": null, "emission_peak_if_radiative_eV": null, "emission_width_at_300_K_eV": null}}, "ground_state": {"method": "r²SCAN+rVV10", "program": "our DFT code", "energy_above_hull_meV_per_atom": 0, "magnetic_order": "none"}, "notes_on_the_results": {"notes": ["Aligned by the mean electrostatic potential, HSE06's valence-band top lies 0.23 eV below r²SCAN+rVV10's, and its conduction-band bottom 0.10 eV above r²SCAN+rVV10's, whose gap is 1.93 eV with the supercell's settings. These values leave out spin–orbit coupling, which narrows the ground state's gap by 0.24 eV. Unless it is said below, a deep level stays put while those edges move, so its depth changes by that edge's shift.", "The level (−1/−2) isn't settled, since if the localised hole comes out too deep, it comes out too near the valence band. The crossing (−1/−3) doesn't depend on that, and lies 1.56 eV above the valence-band top. At the level (−2/−3) the hole is localised on a pair of Te that were 4.20 Å apart. Its energy is taken from the orbital that it empties, in the distorted cell with that orbital filled, since r²SCAN would spread it out, and moves with the valence-band top from r²SCAN to HSE06.", "At a charge of −3, its 4 nearest Te (at first 2.63 Å away) move about 0.1 Å outwards. At a charge of −1, with two unpaired electrons and 86% of the atoms' spin on four Te, its 4 nearest Te (at first 2.63 Å away) move about 0.1 Å inwards. At a charge of 0, with one unpaired electron and 85% of the atoms' spin on two Te, one Al atom nearby moves 1.6 Å towards the site, and then has 4 Te at 2.59 to 2.70 Å and 1 Al at 3.05 Å, and two Te have formed a bond of 2.83 Å. At a charge of +1, one Al atom nearby moves 1.6 Å towards the site, and then has 4 Te at 2.59 to 2.71 Å and 1 Al at 3.04 Å, and 4 atoms have between them formed 2 Te–Te bonds of 2.81 to 2.87 Å. At a charge of −2 the defect has the localised hole. It is shared by two Te, which close from 4.20 to 3.75 Å and hold 40% of its orbital each.", "At a charge of 0 the defect can capture an electron from the conduction-band bottom, which frees 1.14 eV. The atoms then rearrange, by 14.7 amu^½ Å in mass-weighted distance, and give 1.27 eV to phonons, which is more than that, so it gives off no light. Of that relaxation, 0.08 eV is the correction for the cell's size, mostly for the ions' polarisation beyond it. The motion and its forces are only those within the cell. An atom moves by 1.5 Å or more, so that distance is too long if a like site lies nearer. By the forces that set off that motion, the phonons' mean energy is 15 meV, and so the Huang–Rhys factor is 85. The two states' parabolas cross 0.00 eV up, which is the classical barrier to capture without light. Any error in HSE06's gap passes into these energies. One pair of parabolas doesn't describe so long a move, so the phonons' energy, the Huang–Rhys factor and the barrier can't be trusted. In our tests in GaN, this method's emission peaks were 0.15 to 0.9 eV too low.", "At a charge of −1 or above, the vacancy's holes can bond the anions around it in many ways. So further starting structures brought those anions together, or moved one towards the empty site. The most promising new structures, if any, were also relaxed in r²SCAN+rVV10, and count where it finds them clearly lower. A still lower one isn't ruled out. The spin isn't settled, since with no unpaired electrons the charge of −1 lies only about 0.01 eV higher than with two.", "These numbers aren't settled, and are only for information. Counted from the valence-band top, the runs put the level (−1/−2) at 1.21 eV.", "With the Fermi level less than 0.15 eV below the conduction-band bottom its energy is below zero, so it would form until it had pushed the Fermi level back.", "The size correction reaches 1.9 eV, so the energy at a charge of −3 is less sure. The charge −1 is stable by only 0.05 eV, which is within this method's error, so it may not be stable at all. Each charge's spin was chosen at a k-point that splits degenerate levels, and in PBEsol unless another came close there, so a higher one may be the true one. Only the nearest neighbours are listed, so longer bonds may be left out."]}, "run_times": {"this_property": ["Our DFT code, r²SCAN single point, 2 runs (14 atoms): 11 s (24 k-points) and 13 s (72 k-points) on 4 vCPUs (AMD EPYC).", "Our DFT code, r²SCAN single point with band energies (14 atoms, 24 k-points, bands at 34 k-points): 9 s on 16 vCPUs (AMD EPYC).", "Our DFT code, r²SCAN single point with band energies, 2 runs (14 atoms): 11 s (54 k-points, bands at 4 k-points) and 12 s (24 k-points, bands at 11 k-points) on 4 vCPUs (AMD EPYC).", "Our DFT code, HSE06 single point with band energies (14 atoms, 36 k-points, bands at 1 k-point): 1.8 min on 16 vCPUs (Intel Xeon).", "Our DFT code, r²SCAN DFPT Γ-point phonons, permittivity and Born charges with their ground state (14 atoms, 36 k-points, further k-points of its own for the field's response): 14 min on 4 vCPUs (AMD EPYC 7R32).", "pydefect, finite-size charge corrections, 40 runs: 2 to 3 s each on 4 vCPUs, summing to 89 s.", "Its runs, timed or not, include those on the perfect crystal, and any on an element, but not those behind its hull of competing phases."]}}